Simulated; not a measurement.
{"formula": "Zr5FeBi3", "space_group": "P-62m", "property": "magnetic ground state among collinear orders", "method": {"name": "r²SCAN", "program": "dft", "known_error": "On metals of V to Ni other than oxides and halides in our tests, it told rightly whether a magnet has a net moment or is an antiferromagnet in 82 of 96, made strong magnets' net moments 14% too large on average, and gave moments to 13 of 22 that have no magnetic order. Its competing phases and elements may have used any of our builds. Put on one zero, their energies agreed within 0.13 meV per atom in nine of ten, but about one magnetic run in fifty ended in another state."}, "notes": ["The moments are spins alone, and a site's is that within a sphere whose radius is about 0.4 of its atom's shortest bond.", "A label such as Zr1 counts that element's sites, in the structure's order.", "The values with spin–orbit coupling rest on a further run, with no atom moved and the spins started along c. All the others leave it out.", "r²SCAN puts the magnetic metals Cr, Fe and Co too low in energy beside many of their compounds, so one that has been made can seem unstable, most of all where that element is among its competing phases.", "Plain r²SCAN's moments in the antiferromagnetic metals that we tested were about right where the measured ones are large, but 1 to 2 μB too high where those are about 2 μB or less. Plain r²SCAN also gives moments, small or large, to many metals that have no magnetic order."], "caution": "Some of these results are doubtful; see the notes after them.", "values": {"magnetic_order": "antiferromagnetic", "kind_of_order_is_decided_in_this_method": true, "net_moment_μB_per_formula_unit": 0.0, "site_moments_μB": {"Zr1": [0.19, -0.19], "Fe": [2.39, -2.39]}, "with_spin_orbit": {"sizes_of_spin_moments_μB": {"Zr": {"from": 0.0, "to": 0.19}, "Fe": 2.38}}, "without_it_on_the_same_k_points": {"sizes_of_spin_moments_μB": {"Zr": {"from": 0.0, "to": 0.19}, "Fe": 2.39}}, "list_of_orders": [{"order": "parallel spins", "energy_meV_per_magnetic_atom": 0}, {"order": "spins opposed in none of the Fe–Fe pairs at 2.94 Å and 1/3 at 8.82 Å", "energy_meV_per_magnetic_atom": 11.4}, {"order": "spins opposed in half of the Fe–Fe pairs at 2.94 Å and 2/3 at 8.82 Å", "energy_meV_per_magnetic_atom": 17.9}, {"order": "the ground state's order (spins opposed in half of the Fe–Fe pairs at 2.94 Å and none at 8.82 Å)", "energy_meV_per_magnetic_atom": 21}, {"order": "spins opposed in all of the Fe–Fe pairs at 2.94 Å and 2/3 at 8.82 Å", "energy_meV_per_magnetic_atom": 30}]}, "structure": {"cell": {"a": 8.827, "c": 5.878}, "sites": [["Zr", "3f", 0.2423, 0, 0], ["Zr", "3g", 0.7287, 0, 0.5], ["Zr", "4h", "1/3", "2/3", 0.2527], ["Fe", "2e", 0, 0, 0.2748], ["Bi", "3f", 0.6053, 0, 0], ["Bi", "3g", 0.3776, 0, 0.5]], "relaxed_in": "r²SCAN", "starting_structure": "a guess, made by putting other elements into another crystal's structure, and relaxing or resizing it with learned potentials"}, "ground_state": {"method": "r²SCAN", "program": "dft", "energy_above_hull_meV_per_atom": 3}, "notes_on_the_results": {"notes": ["By their coarse meshes of k-points, the list's energies can be several meV off.", "The crystal's relaxation began in space group P6_3/mcm with 18 atoms in the primitive cell, and didn't keep that symmetry.", "Spins are opposed in all of the Fe–Fe pairs at 2.65 Å and in none at 3.23 Å. The spins form (001) layers 2.6 to 3.2 Å apart, two up and two down.", "This is the lowest state found from eight collinear starts. The list's distances and energies, per Fe, are from rougher runs with fewer k-points, on the structure relaxed from parallel spins. With the two compared states relaxed and with the full k-points, this state lies 7.8 meV per Fe below parallel spins. The list leaves out further states, from +25 up.", "This order ends lower than in the list, after a relaxation that shifts atoms by up to 0.15 Å."]}}